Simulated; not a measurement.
{"formula": "Ba2Cu2O5", "space_group": "Pna2_1", "property": "Seebeck coefficient against doping and temperature", "of": {"carriers": "electrons"}, "method": {"name": "Boltzmann equation at a constant relaxation time, on r²SCAN's bands with spin–orbit coupling", "program": "The DFT code and BoltzTraP2 26.3.1", "known_error": "In our only tests with gaps over 1 eV in r²SCAN, on three oxides and TiCoSb, whose gaps reach 2.2 eV, it fell short of all 14 measured coefficients, typically by a third. Our checks add no k-points between the lines that a note describes, so a value can occasionally be off by several times what they show, above all where many bands cross near an edge, as in a supercell."}, "notes": ["Each mass is that of one parabolic band with as many electrons and the same conductivity or Seebeck coefficient. Those are of the electrons alone, and count the undoped crystal's own among them.", "While one sign of carrier conducts, the coefficient depends on how the relaxation time changes with energy, and not on its length. The second set of values has scattering in proportion to the density of states, which in doped crystals missed measurements by more, nearly always falling short, and sometimes had the wrong sign.", "Doping only moves the Fermi level in the static crystal's bands, which is crude at 10²¹ per cm³. Phonon drag and polarons are left out, and whether the crystal can be so doped or so heated isn't calculated.", "The remaining notes are on the crystal's structure and ground state.", "In our tests on oxides and fluorides of Cu or Ag that is beyond divalent, the gap in r²SCAN was typically 45 to 65% narrower than HSE06's, which may itself be too wide."], "caution": "Some of these results are doubtful; see the notes after them.", "values": {"net_doping_per_cm3": [1e+18, 1e+19, 1e+20, 1e+21], "seebeck_coefficient_microvolt_per_K": {"300 K": [-745, -547, -348, -149], "600 K": [-795, -596, -398, -199], "900 K": [-623, -624, -431, -233]}, "seebeck_coefficient_with_scattering_by_density_of_states_microvolt_per_K": {"300 K": [-727, -528, -331, -138], "600 K": [-809, -611, -413, -221], "900 K": [-760, -654, -458, -263]}, "seebeck_coefficient_by_axis_microvolt_per_K": {"a": {"300 K": [-754, -555, -357, -156], "600 K": [-802, -604, -405, -206], "900 K": [-756, -635, -438, -240]}, "b": {"300 K": [-718, -520, -321, -119], "600 K": [-750, -551, -352, -146], "900 K": [-224, -549, -368, -163]}, "c": {"300 K": [null, null, null, null], "600 K": [null, null, null, null], "900 K": [null, null, null, null]}}, "conductivity_over_relaxation_time_1e18_per_ohm_m_s": {"300 K": [0.0041, 0.041, 0.4, 3.8], "600 K": [0.0032, 0.032, 0.31, 2.9], "900 K": [0.0048, 0.028, 0.27, 2.6]}, "conductivity_over_relaxation_time_by_axis_1e18_per_ohm_m_s": {"a": {"300 K": [0.0097, 0.097, 0.97, 9.4], "600 K": [0.008, 0.08, 0.8, 7.6], "900 K": [0.012, 0.073, 0.72, 7.0]}, "b": {"300 K": [0.0018, 0.018, 0.18, 1.5], "600 K": [0.0011, 0.011, 0.1, 0.89], "900 K": [0.0016, 0.0073, 0.071, 0.61]}, "c": {"300 K": [null, null, null, null], "600 K": [null, null, null, null], "900 K": [null, null, null, null]}}, "undoped_seebeck_coefficient_microvolt_per_K": {"600 K": -570, "900 K": -440}, "undoped_seebeck_coefficient_with_scattering_by_density_of_states_microvolt_per_K": {"600 K": -960, "900 K": -713}, "undoped_seebeck_coefficient_by_axis_microvolt_per_K": {"a": {"600 K": -1046, "900 K": -733}, "b": {"600 K": null, "900 K": 139}, "c": {"600 K": null, "900 K": null}}, "undoped_conductivity_over_relaxation_time_1e18_per_ohm_m_s": {"600 K": 3.7e-05, "900 K": 0.0033}, "undoped_conductivity_over_relaxation_time_by_axis_1e18_per_ohm_m_s": {"a": {"600 K": 7.4e-05, "900 K": 0.0072}, "b": {"600 K": 1.9e-05, "900 K": 0.0015}, "c": {"600 K": null, "900 K": null}}, "undoped_carriers_of_each_sign_per_cm3": {"600 K": 8600000000000000.0, "900 K": 9.4e+17}, "fermi_level_above_the_conduction_band_bottom_eV": {"300 K": [-0.17, -0.11, -0.05, 0.02], "600 K": [-0.39, -0.27, -0.15, -0.02], "900 K": [-0.58, -0.43, -0.25, -0.06]}, "conductivity_mass_in_electron_masses": {"300 K": [6.9, 6.9, 7.0, 7.4], "600 K": [8.9, 8.9, 9.0, 9.6], "900 K": [10, 10, 10, 11]}, "seebeck_mass_in_electron_masses": {"300 K": [7.0, 7.0, 6.9, 6.0], "600 K": [5.2, 5.2, 5.1, 4.8], "900 K": [4.4, 4.4, 4.4, 4.2]}, "highest_power_factor_over_relaxation_time_1e10_W_per_m_K2_s": {"300 K": 8.8, "600 K": 12, "900 K": 14}, "doping_at_that_power_factor_per_cm3": {"300 K": 7e+20, "600 K": 1e+21, "900 K": 1e+21}, "seebeck_coefficient_at_that_power_factor_microvolt_per_K": {"300 K": -183, "600 K": -199, "900 K": -233}, "gap_of_these_bands_eV": 1.32}, "structure": {"cell": {"a": 10.596, "b": 4.125, "c": 13.91}, "sites": [["Ba", "4a", 0.0434, 0.1818, 0], ["Ba", "4a", 0.2088, 0.171, 0.3227], ["Cu", "4a", 0.0126, 0.3406, 0.708], ["Cu", "4a", 0.2346, 0.1569, 0.6188], ["O", "4a", 0.044, 0.6642, 0.331], ["O", "4a", 0.0819, 0.3274, 0.5865], ["O", "4a", 0.1255, 0.4425, 0.1624], ["O", "4a", 0.164, 0.1617, 0.7405], ["O", "4a", 0.2085, 0.672, 0.9964]], "relaxed_in": "r²SCAN", "starting_structure": "a calculated one from the Materials Project"}, "ground_state": {"method": "r²SCAN", "program": "dft", "energy_above_hull_meV_per_atom": 28, "magnetic_order": "none"}, "notes_on_the_results": {"notes": ["The undoped crystal's own electrons and holes change the coefficient by 10 μV/K or more up to 10¹⁸ per cm³ at 900 K, and the second set's often at heavier doping and lower temperature too. Those values hang on the gap, and on giving electrons and holes the same relaxation time. r²SCAN usually makes a gap too narrow.", "The electrons are so heavy that they may hop rather than move in bands, which the calculation assumes.", "The bands have a gap of 1.32 eV, against a gap of 1.33 eV without spin–orbit coupling.", "The sums count the calculated bands' states within 1.2 eV of the band edges, with BoltzTraP2's limit on the Fermi function's argument (fd._FD_XMAX) set to 60. For the second set, our script finds the mean squared velocity at each energy in bins of 0.005 meV, on up to eight randomly shifted k-meshes.", "BoltzTraP2 interpolated the bands from 342 k-points that symmetry leaves distinct, and misses further points near the edges by about 1 meV. The crystal's lattice planes lie up to 13.9 Å apart, so each k-point near a band edge was put on a line of 16 across the zone, at right angles to those planes. As a check, the sums were repeated with lines of half as many, and with a Fourier series that is smoother from one line to the next, each time with other random shifts. That changes the given tables of Seebeck coefficients and conductivities by 5% or less, with a coefficient's size taken as at least 86 μV/K and at most 500. Any that it changes by over 5%, or doesn't give, is null, as is an axis's coefficient wherever its conductivity is. So is any mass or power factor that rests on one, or itself changes by over 10%, or whose best doping isn't settled.", "The undoped values hang on the gap, and the coefficient above all on the assumption that electrons and holes have the same relaxation time. At 600 K they hold only for a perfect crystal, since a real one's defects can outnumber so few carriers. At 300 K so few carriers cross the gap that they aren't given.", "The values without an axis are for grains of all orientations side by side. It can conduct under 5% as well along c as it does at best, so the coefficient there is of little use, and a few carriers of the other sign can set it.", "The highest power factor is sought among the dopings of 10¹⁷ to 10²¹ per cm³ that give the coefficient the carriers' own sign, and leave the Fermi level within 0.5 eV of the gap. At 600 and 900 K it is still rising at one of those limits.", "The remaining notes are on the crystal's structure and ground state.", "Learned potentials relaxed some other structures of this formula and put them higher, and DFT didn't calculate them, so one may still be lower."]}, "run_times": {"this_property": ["r²SCAN+SOC single point with band energies, 3 runs (36 atoms, 20 k-points): from 88 s (bands at 9 k-points) to 4.9 min (bands at 81 k-points) on 16 vCPUs (Intel Xeon), summing to 9.7 min.", "r²SCAN+SOC single point with band energies, 3 runs (36 atoms, 20 k-points): from 5.3 min to 6.9 min (both of those: bands at 91 k-points) on 16 vCPUs (Intel Xeon), summing to 18 min.", "BoltzTraP2, band interpolation and Boltzmann transport, 3 runs (36 atoms, 72 bands): from 30 s (189 irreducible k-points) to 68 s (342 irreducible k-points) on 4 vCPUs, summing to 2.1 min.", "Together these used 7.4 vCPU-hours."]}}